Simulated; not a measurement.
{"formula": "CaBi2NiO6", "space_group": "P2_1/c", "property": "band gap", "method": {"name": "HSE06, without phonons or spin–orbit coupling, but for the values that name the coupling", "program": "dft", "known_error": "In our tests on eight compounds of Cr, Fe, Co or Ni without moments, HSE06's gap was always wider than the measured one, by 0.5 to 2.3 eV, about as much as it lay above plain r²SCAN's."}, "notes": ["If this gap lies between the filled and the empty d levels of Ni, HSE06 may overstate it, since in pyrite it sets such levels over 1 eV farther apart than GW does (Zhang and Jiang, 2021, Front. Chem. 9, 747972).", "HSE06's band edges were sought on its k-mesh, at points where the ground state's bands lie at or near their edges, and where its own levels pointed to a narrower gap. So a place that symmetry doesn't fix is usually taken from those bands, and is only rough.", "Coordinates of k are in the reciprocal axes of the conventional cell."], "caution": "The crystal's structure or ground state is in some doubt; see the notes after the results.", "values": {"band_gap_eV": 1.97, "gap_type": "indirect", "valence_top_at": "near k = (0.2, 0.33, −0.16)", "conduction_bottom_at": "Γ", "least_direct_gap_eV": 2.1, "least_direct_gap_at": "Γ", "band_gap_with_spin_orbit_eV": 1.93}, "structure": {"cell": {"a": 5.279, "b": 6.143, "c": 9.618, "beta": 123.52}, "sites": [["Ca", "2a", 0, 0, 0], ["Bi", "4e", 0.2081, 0.0677, 0.7208], ["Ni", "2d", 0.5, 0, 0.5], ["O", "4e", 0.1804, 0.16, 0.4842], ["O", "4e", 0.2409, 0.7535, 0.428], ["O", "4e", 0.3653, 0.0644, 0.2777]], "relaxed_in": "r²SCAN+U (U = 2.4 eV on Ni)", "starting_structure": "a calculated one from the Open Quantum Materials Database"}, "ground_state": {"method": "r²SCAN+U", "program": "dft", "energy_above_hull_meV_per_atom": 106, "band_gap_eV": 1.1, "band_gap_with_spin_orbit_eV": 1.06, "magnetic_order": "none"}, "notes_on_the_results": {"notes": ["The gap with spin–orbit coupling is HSE06's, less the 0.04 eV that the coupling takes from the gap in r²SCAN on this structure.", "The remaining notes are on the crystal's structure and ground state.", "Started from a learned potential's guess instead, DFT relaxes the crystal into another form, with space group P2_1/c and 13.22 Å³ per atom, which is 4 meV per atom lower."]}, "run_times": {"this_property": ["HSE06 single point with band energies (20 atoms, 60 k-points, bands at 10 k-points): 47 s on 16 vCPUs (AMD EPYC).", "r²SCAN single point (20 atoms, 36 k-points): 18 s on 4 vCPUs (AMD EPYC).", "r²SCAN single point (20 atoms, 144 k-points): 10 s on 16 vCPUs (AMD EPYC).", "r²SCAN single point with band energies, 2 runs (20 atoms, 36 k-points): 12 s (bands at 97 k-points) and 12 s (bands at 51 k-points) on 16 vCPUs (AMD EPYC).", "r²SCAN+SOC single point with band energies (20 atoms, 36 k-points, with a search for the band edges over many further k-points): 16 s on 16 vCPUs (AMD EPYC).", "Together these used 27 vCPU-minutes.", "Of these, the runs added for a hybrid functional (methods run: HSE06) used 13 vCPU-minutes.", "Of these, the runs added for a study of the band edges with spin–orbit coupling (methods run: r²SCAN, r²SCAN+SOC) used 15 vCPU-minutes.", "A calculation may also rest on runs that weren't added for it."]}}